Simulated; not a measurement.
{"series": "Permittivity and gap: perovskite ATiO₃ with 7 Zr for Ti in 8 formula units, with its cations in a quasi-random order, stress-free", "what_changes": "A", "about": "These values are gathered from the members' own records, and the series may have further members that aren't given here. A pair of members is compared in the methods that have both. The methods disagree on it if two put it in opposite orders, each by more than any stated margin, and it's otherwise too close to tell if one is within that margin. Signs are counted likewise. A percentage is null where the mean size is within the margin. Agreement between methods doesn't show that they're right.", "quantities": [{"quantity": "1000 over the mean static permittivity", "methods_and_checks": [{"for": ["Ba"], "about": "DFT in VASP at 0 K, in small ordered cells, from structures that the learned potential PET-MAD proposed. Each functional has its own relaxations. A ferroelectric cell's permittivity is that of one frozen domain. So a dopant or strain that makes it more polar can lower it here, and yet raise it at room temperature, by bringing the Curie point nearer. No such permittivity has a check against measurements. Of the checks against measurements that bear on such cells, r²SCAN+rVV10 passed 2 and missed 1, as the members' records say. It missed the check of changes with doping and alloying. A doped cell is one arrangement in one shape of cell, either of which can decide the sign of a change."}, {"for": ["Ca"], "about": "DFT in VASP at 0 K, in small ordered cells, from structures that the learned potential PET-MAD proposed. Each functional has its own relaxations. A ferroelectric cell's permittivity is that of one frozen domain. So a dopant or strain that makes it more polar can lower it here, and yet raise it at room temperature, by bringing the Curie point nearer. No such permittivity has a check against measurements. Of the checks against measurements that bear on such cells, r²SCAN+rVV10 passed 2 and missed 1, as the members' records say. It missed the check of changes with doping and alloying. A doped cell is one arrangement in one shape of cell, either of which can decide the sign of a change. Undoped CaTiO₃'s permittivity in r²SCAN+rVV10 is about 290 to 590 along its axes, against a measured 170 at room temperature (quoted by Železný and others)."}, {"for": ["Sr"], "about": "DFT in VASP at 0 K, in small ordered cells, from structures that the learned potential PET-MAD proposed. Each functional has its own relaxations. A ferroelectric cell's permittivity is that of one frozen domain. So a dopant or strain that makes it more polar can lower it here, and yet raise it at room temperature, by bringing the Curie point nearer. No such permittivity has a check against measurements. Of the checks against measurements that bear on such cells, r²SCAN+rVV10 passed 2 and missed 1, as the members' records say. It missed the check of changes with doping and alloying. A doped cell is one arrangement in one shape of cell, either of which can decide the sign of a change. Undoped SrTiO₃ is slightly ferroelectric here in r²SCAN+rVV10 and PBEsol, but not in the LDA, so a change that undoes this can raise its permittivity. The real crystal isn't polar even when cold, because of its ions' quantum motion, which is left out here."}], "members": [{"member": "Ba", "note": "By formal charges, its ions' shifts give a polarisation in µC/cm² of 3.2 in r²SCAN+rVV10, 3.5 in PBEsol and 0 in the LDA. Its own record lists a doubt.", "r²SCAN+rVV10": 7.5, "PBEsol": 6.9, "LDA": 4.2}, {"member": "Ca", "note": "Its own record lists a doubt.", "r²SCAN+rVV10": 17.4, "PBEsol": 13.9, "LDA": 18.9}, {"member": "Sr", "r²SCAN+rVV10": 15.8, "PBEsol": 12.3, "LDA": 18.1}], "agreement": {"margin": 0.4, "all methods": {"on_each_member's_sign": {"agree": 3, "disagree": 0}, "on_each_pair's_order": {"agree": 3, "disagree": 0}}, "PBEsol against r²SCAN+rVV10": {"on_each_member's_sign": {"agree": 3, "disagree": 0}, "on_each_pair's_order": {"agree": 3, "disagree": 0}, "mean_difference": -2.53, "mean_absolute_difference_as_percent_of_the_mean_size": 18.7, "mean_absolute_difference_in_changes_between_members_as_percent_of_their_mean_size": 29.3}, "LDA against r²SCAN+rVV10": {"on_each_member's_sign": {"agree": 3, "disagree": 0}, "on_each_pair's_order": {"agree": 3, "disagree": 0}, "mean_difference": 0.167, "mean_absolute_difference_as_percent_of_the_mean_size": 17.4, "mean_absolute_difference_in_changes_between_members_as_percent_of_their_mean_size": 56.6}}}, {"quantity": "the permittivity between fields of ±1 MV/cm along the most polarisable axis", "methods_and_checks": ["DFT in VASP at 0 K, in small ordered cells, from structures that the learned potential PET-MAD proposed. Each functional has its own relaxations. For such cells it has no check against measurements. A doped cell is one arrangement in one shape of cell, either of which can decide the sign of a change."], "members": [{"member": "Ba", "note": "The field switches it in r²SCAN+rVV10 and PBEsol. Its own record lists a doubt.", "r²SCAN+rVV10": 99.4, "PBEsol": 112.0, "LDA": 93.8}, {"member": "Ca", "note": "Its own record lists a doubt.", "r²SCAN+rVV10": 71.2, "PBEsol": 86.0, "LDA": 68.6}, {"member": "Sr", "r²SCAN+rVV10": 60.1, "PBEsol": 68.7, "LDA": 53.5}], "agreement": {"margin": 2.8, "all methods": {"on_each_member's_sign": {"agree": 3, "disagree": 0}, "on_each_pair's_order": {"agree": 3, "disagree": 0}}, "PBEsol against r²SCAN+rVV10": {"on_each_member's_sign": {"agree": 3, "disagree": 0}, "on_each_pair's_order": {"agree": 3, "disagree": 0}, "mean_difference": 12.0, "mean_absolute_difference_as_percent_of_the_mean_size": 15.6, "mean_absolute_difference_in_changes_between_members_as_percent_of_their_mean_size": 15.8}, "LDA against r²SCAN+rVV10": {"on_each_member's_sign": {"agree": 3, "disagree": 0}, "on_each_pair's_order": {"agree": 3, "disagree": 0}, "mean_difference": -4.93, "mean_absolute_difference_as_percent_of_the_mean_size": 6.4, "mean_absolute_difference_in_changes_between_members_as_percent_of_their_mean_size": 10.2}}}, {"quantity": "the gap, in eV", "methods_and_checks": ["DFT in VASP at 0 K, in small ordered cells, from structures that the learned potential PET-MAD proposed. Each functional has its own relaxations, but for the hybrids and any G₀W₀, which are on the r²SCAN+rVV10 structures. Of the checks against measurements that bear on such cells, HSE06 passed 1 and missed none, as the members' records say. A doped cell is one arrangement in one shape of cell, either of which can decide the sign of a change."], "members": [{"member": "Ba", "note": "Its own record lists a doubt.", "r²SCAN+rVV10": 3.22, "PBEsol": 2.82, "LDA": 2.8, "HSE06": 4.32, "dielectric-dependent hybrid": 4.57}, {"member": "Ca", "note": "Its own record lists a doubt.", "r²SCAN+rVV10": 3.72, "PBEsol": 3.28, "LDA": 3.3, "HSE06": 4.93, "dielectric-dependent hybrid": 5.26}, {"member": "Sr", "r²SCAN+rVV10": 3.48, "PBEsol": 3.05, "LDA": 3.1, "HSE06": 4.64, "dielectric-dependent hybrid": 4.98}], "agreement": {"margin": 0.02, "all methods": {"on_each_member's_sign": {"agree": 3, "disagree": 0}, "on_each_pair's_order": {"agree": 3, "disagree": 0}}, "PBEsol against r²SCAN+rVV10": {"on_each_member's_sign": {"agree": 3, "disagree": 0}, "on_each_pair's_order": {"agree": 3, "disagree": 0}, "mean_difference": -0.423, "mean_absolute_difference_as_percent_of_the_mean_size": 12.2, "mean_absolute_difference_in_changes_between_members_as_percent_of_their_mean_size": 8.0}, "LDA against r²SCAN+rVV10": {"on_each_member's_sign": {"agree": 3, "disagree": 0}, "on_each_pair's_order": {"agree": 3, "disagree": 0}, "mean_difference": -0.407, "mean_absolute_difference_as_percent_of_the_mean_size": 11.7, "mean_absolute_difference_in_changes_between_members_as_percent_of_their_mean_size": 8.0}, "HSE06 against r²SCAN+rVV10": {"on_each_member's_sign": {"agree": 3, "disagree": 0}, "on_each_pair's_order": {"agree": 3, "disagree": 0}, "mean_difference": 1.16, "mean_absolute_difference_as_percent_of_the_mean_size": 33.3, "mean_absolute_difference_in_changes_between_members_as_percent_of_their_mean_size": 22.0}, "dielectric-dependent hybrid against r²SCAN+rVV10": {"on_each_member's_sign": {"agree": 3, "disagree": 0}, "on_each_pair's_order": {"agree": 3, "disagree": 0}, "mean_difference": 1.46, "mean_absolute_difference_as_percent_of_the_mean_size": 42.1, "mean_absolute_difference_in_changes_between_members_as_percent_of_their_mean_size": 38.0}}}]}